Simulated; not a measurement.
{"material": "amorphous Ge₂₆Se₃₉S₃₅", "family": "infrared chalcogenide glasses", "design": {"base": "S", "second": "Se", "second_percent": 39, "third": "Ge", "third_percent": 26, "fourth": null, "fourth_percent": 0}, "nominal_atomic_percent": {"Ge": 26.0, "S": 35.0, "Se": 39.0}, "method": "One cell of this glass, which learned potentials quenched from the melt and DFT then relaxed. One cell's values scatter about the glass's. The melts were cooled under a load, which was chosen to bring six trial glasses near their measured densities. So fast a quench leaves more disorder than a real glass has, and the composition may really crystallise or unmix. VASP then calculated the cells in r²SCAN+rVV10 at one k-point, without spin. A cell counts as relaxed if no force is over 0.15 eV/Å. A learned potential proposes how the ions follow a strain or a field, and directions in which it slides are pinned. That can leave one cell's modulus a fifth too high. The moduli are Voigt's averages, an upper bound. Neighbours are counted within 0.4 Å of the sum of their covalent radii but not across four-membered rings, and their means are over the atoms. The mean bond length averages each kind of bond's median. The formation energy is from the elements' crystals and molecules, whose runs had their own cutoff and k-meshes, with no correction. The electrons' responses are plain r²SCAN's. The spectrum is of independent electrons on a finer mesh, with the empty bands raised by HSE06's shift. Tauc's line is fitted where α is 100,000 to 400,000 per cm. The index is at 1550 nm, from that spectrum alone. The index leaves out the defects' absorption, below the Tauc gap or under 0.25 eV in r²SCAN. A nearly gapless cell's index can be a fifth from the others'.", "check_against_measurements": {"summary": "Against measurements on chalcogenide films and glasses, this method's mean error, and its root-mean-square error in a change, were: density 3% low and 4% (32 cases, and 1 with no value); Young's modulus 14% low and 20% (32 cases); index 7% high and 11% (18 cases); dielectric constant κ 4% high and 24% (8 cases, and 2 with no value); Tauc gap 22% low and 29% (27 cases). Over amorphous materials of all sorts, they were 1% high and 2% for 50 bond lengths, and 1% high and 13% for 53 coordination numbers. Between like materials the Tauc gap did no better than predicting no change. There were too few cases to judge dielectric constant κ. No formation energy or thermal conductivity was compared.", "properties": {"density": {"bar": "met", "least_change_taken_as_resolved": "10%"}, "Young's modulus": {"bar": "missed, with an error in a change of 20%, against a bar of 13% and 44% for predicting no change", "least_change_taken_as_resolved": "22%"}, "refractive index": {"bar": "missed, with an error in a change of 11%, against a bar of 3.5% and 22% for predicting no change", "least_change_taken_as_resolved": "13%"}, "mean bond length": {"bar": "missed, with an error in a change of 2.7% among films, against a bar of 2% and 22% for predicting no change", "least_change_taken_as_resolved": "4%"}, "mean coordination number": {"bar": "missed, with an error in a change of 13% (15% among films), against a bar of 10% and 69% for predicting no change", "least_change_taken_as_resolved": "17%"}}, "failed": {"Tauc gap, between like materials": "an error in a change of 29%, against a bar of 9% and 24% for predicting no change"}}, "atoms_in_the_cell": {"Ge": 26, "S": 35, "Se": 39}, "density_g_per_cm3": 3.441, "youngs_modulus_gpa": 15.467, "mean_coordination": 2.52, "mean_bond_length_angstrom": 2.295, "formation_energy_ev_per_atom": -0.189, "static_dielectric_constant": 6.58, "refractive_index": 2.25, "tauc_gap_ev": 2.126, "bulk_modulus_gpa": 10.793, "shear_modulus_gpa": 6.132, "electronic_dielectric_constant": 5.069, "hse06_gap_between_levels_at_gamma_ev": 2.426, "failures": [], "structure_from_the_learned_potential": {"cubic_cell_side_angstrom": 14.291, "positions_angstrom": {"Ge": [[13.416, 1.467, 0.007], [2.476, 1.723, 4.744], [7.486, 6.215, 0.374], [10.956, 11.255, 1.862], [11.941, 0.771, 11.003], [10.16, 5.984, 4.935], [4.946, 6.815, 6.197], [10.587, 2.613, 5.746], [0.668, 0.389, 9.409], [8.7, 14.009, 5.081], [11.606, 0.303, 3.317], [10.752, 7.471, 1.643], [5.692, 13.234, 8.972], [0.159, 13.075, 12.296], [13.964, 8.138, 10.213], [12.984, 5.03, 6.381], [3.283, 8.468, 10.563], [7.766, 11.513, 6.357], [6.879, 3.263, 14.115], [8.275, 12.006, 0.89], [4.197, 2.878, 2.048], [5.249, 12.148, 0.766], [2.785, 10.922, 13.123], [8.888, 2.508, 11.163], [3.476, 14.236, 7.372], [4.762, 6.528, 2.774]], "S": [[11.457, 3.75, 7.426], [11.999, 10.512, 8.029], [6.15, 6.074, 4.466], [5.557, 0.692, 7.594], [2.346, 10.921, 2.204], [2.287, 1.551, 8.388], [0.363, 12.834, 8.167], [12.044, 0.95, 5.4], [0.818, 10.99, 12.098], [3.226, 7.931, 3.617], [1.65, 0.134, 11.382], [9.391, 0.351, 3.036], [9.338, 7.378, 3.377], [6.725, 12.958, 4.998], [13.275, 1.814, 9.543], [11.658, 1.771, 12.963], [8.932, 10.809, 2.666], [10.331, 3.965, 3.982], [9.838, 12.283, 5.951], [12.186, 5.747, 1.875], [6.736, 5.089, 12.856], [12.49, 12.93, 11.254], [3.379, 4.939, 2.047], [4.892, 2.23, 0.051], [4.234, 2.987, 5.287], [2.767, 13.88, 5.314], [4.185, 5.303, 9.559], [10.299, 12.439, 0.06], [7.103, 2.789, 9.825], [3.51, 12.885, 13.885], [12.054, 6.911, 5.652], [9.911, 0.793, 10.115], [3.673, 12.338, 8.488], [7.492, 9.376, 5.799], [14.07, 4.13, 4.68]], "Se": [[12.646, 2.099, 2.144], [8.531, 1.658, 6.446], [8.663, 6.075, 10.299], [2.204, 1.622, 2.413], [7.727, 4.329, 1.784], [12.261, 9.323, 1.453], [2.401, 9.379, 0.644], [8.488, 5.803, 6.619], [6.808, 13.816, 1.373], [6.785, 10.81, 13.786], [0.56, 9.388, 8.373], [5.505, 5.12, 7.827], [8.314, 1.604, 13.287], [4.439, 11.197, 2.814], [12.937, 6.087, 9.648], [12.321, 9.312, 11.489], [10.809, 9.996, 9.805], [5.024, 6.907, 10.831], [12.508, 12.407, 3.243], [14.217, 13.566, 0.283], [12.508, 12.658, 7.635], [0.272, 5.34, 8.124], [5.669, 2.233, 3.802], [9.48, 7.058, 8.402], [5.9, 7.801, 1.137], [4.383, 10.345, 11.481], [0.813, 2.714, 6.128], [2.701, 8.422, 8.284], [13.859, 6.306, 0.556], [0.816, 3.023, 13.636], [5.437, 1.912, 10.951], [6.03, 13.961, 11.212], [5.504, 9.08, 6.851], [7.463, 11.705, 8.712], [13.717, 4.808, 13.059], [2.685, 6.745, 5.386], [1.426, 7.598, 11.751], [9.407, 7.458, 13.973], [10.213, 4.492, 11.212]]}}, "structure_relaxed_by_dft": {"cubic_cell_side_angstrom": 14.324, "positions_angstrom": {"Ge": [[13.443, 1.46, 0.031], [2.469, 1.774, 4.772], [7.527, 6.204, 0.38], [10.991, 11.227, 1.873], [11.982, 0.801, 11.097], [10.19, 5.962, 4.969], [4.913, 6.818, 6.162], [10.637, 2.594, 5.755], [0.662, 0.424, 9.454], [8.722, 14.0, 5.055], [11.658, 0.268, 3.332], [10.794, 7.439, 1.674], [5.642, 13.255, 8.974], [0.167, 13.077, 12.338], [14.012, 8.189, 10.273], [12.999, 5.033, 6.461], [3.303, 8.563, 10.55], [7.707, 11.519, 6.334], [6.872, 3.25, 14.135], [8.316, 11.993, 0.883], [4.217, 2.911, 2.056], [5.288, 12.21, 0.761], [2.794, 10.959, 13.184], [8.919, 2.532, 11.167], [3.446, 14.287, 7.365], [4.814, 6.56, 2.755]], "S": [[11.465, 3.713, 7.475], [12.024, 10.58, 8.098], [6.159, 6.028, 4.463], [5.547, 0.674, 7.578], [2.443, 10.885, 2.173], [2.304, 1.585, 8.443], [0.224, 13.032, 8.053], [12.114, 0.935, 5.418], [0.737, 10.95, 12.317], [3.241, 7.939, 3.599], [1.724, 14.318, 11.37], [9.442, 0.359, 3.024], [9.367, 7.36, 3.406], [6.713, 13.007, 4.971], [13.385, 1.925, 9.754], [11.637, 1.741, 13.082], [8.958, 10.774, 2.657], [10.409, 3.954, 3.989], [9.807, 12.24, 5.941], [12.25, 5.741, 1.919], [6.654, 5.102, 12.916], [12.551, 12.979, 11.244], [3.5, 5.004, 1.845], [4.937, 2.125, 0.102], [4.264, 2.984, 5.332], [2.724, 13.941, 5.305], [4.26, 5.405, 9.618], [10.353, 12.419, 0.069], [7.158, 2.777, 9.777], [3.517, 12.939, 13.948], [12.056, 6.915, 5.737], [9.972, 0.807, 10.148], [3.604, 12.384, 8.487], [7.411, 9.392, 5.72], [14.084, 4.158, 4.737]], "Se": [[12.714, 2.069, 2.191], [8.575, 1.62, 6.425], [8.667, 6.063, 10.327], [2.139, 1.784, 2.449], [7.769, 4.296, 1.762], [12.298, 9.301, 1.456], [2.528, 9.335, 0.617], [8.489, 5.751, 6.618], [6.893, 13.829, 1.407], [6.801, 10.861, 13.784], [0.526, 9.482, 8.439], [5.514, 5.181, 7.843], [8.296, 1.593, 13.255], [4.525, 11.196, 2.798], [12.92, 6.167, 9.714], [12.368, 9.396, 11.545], [10.846, 9.902, 9.824], [5.113, 7.081, 10.789], [12.514, 12.384, 3.297], [14.263, 13.602, 0.286], [12.393, 12.77, 7.707], [0.235, 5.339, 8.231], [5.683, 2.265, 3.808], [9.418, 7.048, 8.393], [6.057, 7.865, 1.212], [4.348, 10.48, 11.465], [0.868, 2.811, 6.209], [2.684, 8.521, 8.287], [13.907, 6.291, 0.556], [0.807, 2.993, 13.654], [5.476, 1.951, 10.909], [6.003, 14.012, 11.205], [5.377, 9.136, 6.703], [7.376, 11.681, 8.691], [13.77, 4.811, 13.079], [2.681, 6.686, 5.32], [1.484, 7.621, 11.753], [9.481, 7.398, 14.011], [10.233, 4.518, 11.269]]}}, "run_times": ["melt and quench on a learned NEP in LAMMPS, and an anneal on PET-MAD-S 1.6, 6 runs (100 atoms): 847 to 1,446 s each on 4 vCPUs (AMD EPYC, Intel Xeon).", "r²SCAN+rVV10 relaxation in VASP, 6 runs (100 atoms): 417 to 1,494 s each on 16 vCPUs (AMD EPYC, Intel Xeon).", "r²SCAN response to a field in VASP, 3 runs (100 atoms): 1,365 to 5,092 s each on 16 vCPUs (AMD EPYC).", "r²SCAN+rVV10 force constants in VASP, 3 runs (100 atoms): 709 to 1,352 s each on 16 vCPUs (AMD EPYC, Intel Xeon).", "r²SCAN+rVV10 elastic constants in VASP, 6 runs (100 atoms): 1,015 to 1,922 s each on 16 vCPUs (AMD EPYC, Intel Xeon).", "HSE06 levels in VASP, 4 runs (100 atoms): 194 to 221 s each on 16 vCPUs (AMD EPYC, Intel Xeon).", "r²SCAN optical spectrum in VASP, 4 runs (100 atoms): 613 to 826 s each on 16 vCPUs (AMD EPYC).", "r²SCAN response to a field in VASP, with no result: 88 s on 16 vCPUs (Intel Xeon)."]}